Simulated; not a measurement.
{"formula": "Ba2ScAg3Sb4", "space_group": "P-4m2", "property": "magnetic moments under pressure", "method": {"name": "r²SCAN+rVV10, from cells of slightly less and more volume with the shape and atoms relaxed, at 0 K", "program": "dft", "known_error": "In our tests of r²SCAN on three strongly magnetic metals, the net moment's fall with pressure was within 12% of the measured one in two of them, but three times too small in YFe₂, and in 29 crystals whose d ln m/d ln V was 1 or more, another meta-GGA found no magnetic order in half, and typically differed by a factor of two in the rest."}, "notes": ["The values leave out spin–orbit coupling."], "caution": "The crystal's structure or ground state is in some doubt; see the notes after the results.", "structure": {"cell": {"a": 4.886, "c": 11.606}, "sites": [["Ba", "2g", 0, 0.5, 0.2699], ["Sc", "1a", 0, 0, 0], ["Ag", "1b", 0.5, 0.5, 0], ["Ag", "2g", 0, 0.5, 0.6257], ["Sb", "1c", 0.5, 0.5, 0.5], ["Sb", "1d", 0, 0, 0.5], ["Sb", "2g", 0, 0.5, 0.8646]], "relaxed_in": "r²SCAN+rVV10", "starting_structure": "a calculated one from the Alexandria database"}, "values": {"log_moment_slope_with_log_volume": -2.13, "hydrostatic_bulk_modulus_GPa": 53.8}, "ground_state": {"method": "r²SCAN+rVV10", "program": "dft", "energy_above_hull_meV_per_atom": 94, "magnetic_order": "ferromagnetic", "kind_of_order_is_decided_in_this_method": false}, "notes_on_the_results": {"notes": ["With 2% less and more volume (steps of 0.02 in ln V), and the shape and atoms relaxed, in the same magnetic order, the pressure changes by +1.13 and −1.02 GPa, which is a bulk modulus of 53.8 GPa. Each 1% of volume changes a by 0.39% and c by 0.22%.", "The integral of the spin density's size, which is 0.06 μB per atom, changes by +4.08% when squeezed and by −4.45% when stretched, so d ln m/d ln V is −2.13. The net moment changes by +0.025 and −0.024 μB per formula unit.", "The remaining notes are on the crystal's structure and ground state.", "The magnetic order is undecided, since the lowest states are too close to rank with confidence. DFT often gives a metal weak moments that the real one lacks, so this one's may not be real."]}, "run_times": {"this_property": ["r²SCAN+rVV10 relaxation in a fixed cell, 5 runs (10 atoms, 294 k-points, spin-polarised): from 36 s (1 step) to 92 s (4 steps) on 16 vCPUs (Intel Xeon), summing to 5.3 min."]}}